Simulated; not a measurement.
{"formula": "BiHfZrO6", "space_group": "Cmm2", "property": "orbital make-up of the electronic states", "method": {"name": "r²SCAN, with Löwdin's projections of the states", "program": "our DFT code", "known_error": "In our tests on 61 crystals, our DFT code and VASP agreed within 0.05 eV on a centre and 1 point on a share nine times in ten, but another choice of orbitals often changes a share by 10 to 60% of itself, and typically moves a centre by 0.1 eV, or by 0.3 for an early metal's d and 0.7 for a metal's p."}, "notes": ["Our DFT code projects the states on free atoms' orbitals, made orthogonal by Löwdin's method, and our own script averages over energy, so counts and shares are approximate.", "A shell's centre is the mean energy of the middle 80% of its filled states, over all its element's atoms, and its marks are the means around their 10% and 90% points. Its count includes its share of the bonds, so a formally empty shell has one too.", "What a shell has below the lowest energy that is counted, as in the 2s bands of N, O and F, is left out, so its count can be short.", "Energies are from the valence-band top, and states are counted down to −12 eV, or −17 for Bi 6s. A shell may have gaps between its marks, so its centre is a mean and needn't be a level. Weight in a distant band can pull a mark far out, and the centre too.", "The shares of the highest filled and the lowest empty state are means over any states that are degenerate with them. Those within 0.3 eV can differ, since a flatter band nearby can outweigh that state.", "The rest of the states lies in shells that aren't named, such as most elements' outer s, or in no orbital, as between the atoms. Most metals' empty p shells aren't projected on, so their neighbours' counts and shares take in part of that weight.", "These states are calculated without spin–orbit coupling, which would split Bi 6p and Hf 5d."], "values": {"filled_shells": {"Bi 6s": {"electrons_per_atom": 1.4, "centre_eV": -8.65, "lower_mark_eV": -9.9, "upper_mark_eV": -0.7}, "Bi 6p": {"electrons_per_atom": 1.1, "centre_eV": -4.85, "lower_mark_eV": -5.9, "upper_mark_eV": -2.9}, "Hf 5d": {"electrons_per_atom": 1.6, "centre_eV": -3.99, "lower_mark_eV": -5.6, "upper_mark_eV": -2.3}, "Zr 4d": {"electrons_per_atom": 1.7, "centre_eV": -3.98, "lower_mark_eV": -5.6, "upper_mark_eV": -2.2}, "O 2p": {"electrons_per_atom": 5.0, "centre_eV": -3.1, "lower_mark_eV": -5.2, "upper_mark_eV": -1.6}}, "shares_within_0.3_eV_of_the_valence_band_top_percent": {"O 2p": 66, "Bi 6s": 21, "Zr 4d": 5, "Hf 5d": 4, "Bi 6p": 1, "the rest": 3}, "shares_within_0.3_eV_of_the_conduction_band_bottom_percent": {"O 2p": 47, "Bi 6s": 30, "Zr 4d": 7, "Hf 5d": 6, "the rest": 9}, "shares_of_the_highest_filled_state_percent": {"O 2p": 69, "Bi 6s": 21, "Zr 4d": 4, "Hf 5d": 3, "the rest": 3}, "shares_of_the_lowest_empty_state_percent": {"O 2p": 43, "Bi 6s": 31, "Zr 4d": 8, "Hf 5d": 7, "the rest": 10}}, "structure": {"cell": {"a": 6.924, "b": 7.049, "c": 9.979}, "sites": [["Bi", "2a", 0, 0, 0], ["Bi", "2b", 0, 0.5, 0.4992], ["Hf", "2a", 0, 0, 0.3345], ["Hf", "2b", 0, 0.5, 0.8337], ["Zr", "2a", 0, 0, 0.6664], ["Zr", "2b", 0, 0.5, 0.1636], ["O", "4d", 0.1936, 0, 0.4989], ["O", "4d", 0.2033, 0, 0.1883], ["O", "4d", 0.2042, 0, 0.8124], ["O", "4e", 0, 0.3028, 0.338], ["O", "4e", 0, 0.3055, 0.6625], ["O", "4e", 0, 0.3228, 0.9977]], "relaxed_in": "r²SCAN", "starting_structure": "a calculated one from the Alexandria database"}, "ground_state": {"method": "r²SCAN", "program": "our DFT code", "energy_above_hull_meV_per_atom": 87, "magnetic_order": "none"}, "notes_on_the_results": {"notes": ["The remaining notes are on the crystal's structure and ground state.", "At its size, the gap in r²SCAN is typically 20 to 40% too narrow, by our tests, and can be under half the real one."]}, "run_times": {"this_property": ["Our DFT code, r²SCAN single point with density of states (18 atoms, 108 k-points, 726-point k-mesh for the density of states): 52 s on 16 vCPUs (AMD EPYC)."]}}